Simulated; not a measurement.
{"formula": "SrCd2As2", "space_group": "P-3m1", "property": "infrared spectrum", "method": {"name": "r²SCAN+rVV10, from the harmonic vibrations at Γ and the Born charges, with the response to a field in r²SCAN", "program": "dft", "known_error": "In our tests of r²SCAN on 200 measured infrared and Raman lines of 41 crystals, half of the frequencies were within 1.6% and nine in ten within 7%, soft ones worst, but no intensity was compared with a measurement."}, "notes": ["By symmetry, the optical modes are 2A1g + 2Eg, seen in Raman spectra alone; and 2A2u + 2Eu, seen in infrared spectra alone.", "Only a few kinds of bond are examined in naming a mode's motion, so it may also stretch others.", "The lines are at their harmonic, transverse frequencies. Stability away from Γ wasn't calculated. Intensities are areas, averaged over directions and for a mole of the formula as it's written. A relative one has the largest as 100, and is null where symmetry forbids the line. Brackets give the direction of the field that is absorbed. Only the main shares of the kinetic energy are given."], "caution": "The crystal's structure or ground state is in some doubt; see the notes after the results.", "structure": {"cell": {"a": 4.454, "c": 7.401}, "sites": [["Sr", "1a", 0, 0, 0], ["Cd", "2d", "1/3", "2/3", 0.3682], ["As", "2d", "1/3", "2/3", 0.7499]], "relaxed_in": "r²SCAN+rVV10", "starting_structure": "a calculated one from the Materials Project"}, "values": {"infrared_active_lines": 4, "strongest_line_cm-1": 163, "its_intensity_km_per_mol": 883, "total_intensity_km_per_mol": 1352, "highest_polar_longitudinal_frequency_cm-1": 204, "lines": [{"frequency_cm-1": 63, "symmetry": "Eg", "relative_intensity": null, "raman_active": true, "kinetic_energy": "Cd 67%, As 33%"}, {"frequency_cm-1": 98, "symmetry": "A1g", "relative_intensity": null, "raman_active": true, "kinetic_energy": "Cd 97%"}, {"frequency_cm-1": 100, "symmetry": "Eu (⊥ c)", "relative_intensity": 0, "raman_active": false, "kinetic_energy": "Sr 72%, Cd 28%"}, {"frequency_cm-1": 132, "symmetry": "A2u (∥ c)", "relative_intensity": 51, "raman_active": false, "kinetic_energy": "As 56%, Sr 39%"}, {"frequency_cm-1": 147, "symmetry": "A2u (∥ c)", "relative_intensity": 1, "raman_active": false, "kinetic_energy": "Cd 46%, Sr 42%"}, {"frequency_cm-1": 163, "symmetry": "Eu (⊥ c)", "relative_intensity": 100, "raman_active": false, "kinetic_energy": "As 68%, Cd 23%", "motion": "stretches Cd–As"}, {"frequency_cm-1": 166, "symmetry": "A1g", "relative_intensity": null, "raman_active": true, "kinetic_energy": "As 97%", "motion": "stretches Cd–As"}, {"frequency_cm-1": 170, "symmetry": "Eg", "relative_intensity": null, "raman_active": true, "kinetic_energy": "As 67%, Cd 33%", "motion": "stretches Cd–As"}]}, "ground_state": {"method": "r²SCAN+rVV10", "program": "dft", "energy_above_hull_meV_per_atom": 0, "magnetic_order": "none"}, "notes_on_the_results": {"notes": ["The Born charges, as means over directions and each element's atoms, are 2.65 for Sr, 2.05 for Cd and −3.37 for As.", "The remaining notes are on the crystal's structure and ground state.", "At its size, the gap in r²SCAN+rVV10 is typically 20 to 40% too narrow, by our tests, and can be under half the real one."]}, "run_times": {"this_property": ["r²SCAN+rVV10 finite-difference Γ-point phonons with their ground state (5 atoms, 375 k-points): 20 s on 16 vCPUs (AMD EPYC).", "r²SCAN DFPT permittivity and Born charges with their ground state (5 atoms, 375 k-points, further k-points of its own for the field's response): 41 s on 4 vCPUs (Intel Xeon 6975P-C).", "Together these used 8.1 vCPU-minutes."]}}